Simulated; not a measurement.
{"formula": "CaFe4Sb12", "space_group": "Im-3", "property": "sound speeds, the Debye temperature, and rough estimates of the thermal conductivity", "method": {"name": "Christoffel's equation for sound, starting from the crystal as relaxed in PBE", "program": "dft", "run_in": "PBE", "by_quantity": ["Debye temperature, longitudinal speed of sound, transverse speed of sound: PBE, from the elastic constants"], "in_general": "The elastic constants, from strained cells in the ground state's own method, give the speeds and the Debye temperature. Cahill's model gives the conductivity of a glass, and Slack's formula a rough one for the crystal, with no scattering calculated and the anharmonicity guessed from Poisson's ratio. In our test on 51 measured crystals, with r²SCAN's elastic constants, Slack's was typically off by a factor of 2.6, either way. The ground state's own program gives the stresses. Our own scripts fit the elastic constants to them, and apply the published formulas."}, "structure": {"cell": {"a": 9.2}, "sites": [["Ca", "2a", 0, 0, 0], ["Fe", "8c", 0.25, 0.25, 0.25], ["Sb", "24g", 0, 0.1616, 0.3342]], "relaxed_in": "PBE", "starting_structure": "a calculated one from the Materials Project"}, "values": {"longitudinal_sound_speed_of_a_polycrystal_in_km/s": 4.48, "shear_sound_speed_of_a_polycrystal_in_km/s": 2.57, "Debye_mean_of_the_sound_speeds_in_km/s": 2.83, "highest_sound_speed_in_any_direction_in_km/s": 4.89, "lowest_sound_speed_in_any_direction_in_km/s": 2.27, "acoustic_impedance_of_a_polycrystal_in_MRayl": 33.0, "Debye_temperature_from_the_elastic_constants_in_K": 297, "least_lattice_thermal_conductivity_at_300_K_by_Cahill's_model_in_W/(m_K)": 0.62, "lattice_thermal_conductivity_at_300_K_by_Slack's_formula_in_W/(m_K)": null}, "notes_on_the_results": {"notes": ["Sound, from the elastic constants by the DFT code's PBE: in a polycrystal 4.48 km/s lengthwise and 2.57 in shear, from a bulk modulus of 82.9 GPa, a shear modulus of 48.6 GPa and a density of 7.35 g/cm³. Its acoustic impedance is 33.0 MRayl.", "The three waves' speeds in km/s are 4.89, 2.27 and 2.27 along a. Over all directions they range from 2.27 to 4.89.", "Debye temperature: 297 K, from a mean speed of 2.83 km/s, which is over the single crystal's directions and weights the slowest waves most.", "Cahill's model gives 0.62 W/(m K) at 300 K for the conductivity that its lattice would have as a glass, which is roughly the least that it could have.", "In PBE it is a metal, whose electrons carry and scatter heat, so Slack's estimate is left out."]}, "run_times": {"this_calculation": ["PBE relaxation in a fixed cell for the elastic constants, 3 runs (17 atoms, 9×9×9 k-mesh, spin-polarised): from 93 s (3 steps) to 16 min (6 steps) on 16 vCPUs (AMD EPYC), summing to 25 min."]}}